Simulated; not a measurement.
{"formula": "La3AlS6", "space_group": "Cmc2_1", "property": "electronic permittivity and Born charges", "method": {"name": "HSE06 perturbation theory, with the ions held, on the structure from r²SCAN+rVV10", "program": "dft", "known_error": "In our tests of HSE06 on 19 crystals without moments, the electronic permittivity was typically 2% from the measured one, and at worst 35% too low."}, "notes": ["The indices and the reflectance, at normal incidence, hold well below the gap and above the vibrations, and the polarisability is by Clausius and Mossotti's relation. A single permittivity is a mean over directions, and the single index and the reflectance follow from the mean electronic permittivity. The principal indices are listed lowest first, and the birefringence is their spread.", "Tensors have x along a and y in the plane of a and b, and a Born tensor is that of the atom at its site's listed position, with a row for each direction of the field. An element's sites are numbered in the structure's order.", "The structure's stability wasn't tested in HSE06.", "The remaining notes are on the crystal's structure and ground state.", "The gap in r²SCAN+rVV10 is typically 20 to 30% too narrow, by our tests."], "caution": "Some of these results are doubtful; see the notes after them.", "structure": {"cell": {"a": 11.137, "b": 13.865, "c": 6.699}, "sites": [["La", "4a", 0, 0.1043, 0], ["La", "8b", 0.1857, 0.3983, 0.07], ["Al", "4a", 0, 0.3037, 0.6166], ["S", "4a", 0, 0.2841, 0.2827], ["S", "4a", 0, 0.4567, 0.744], ["S", "8b", 0.1596, 0.2391, 0.7747], ["S", "8b", 0.1606, 0.0219, 0.2862]], "relaxed_in": "r²SCAN+rVV10", "starting_structure": "a calculated one from the Open Quantum Materials Database"}, "values": {"electronic_permittivity": 5.28, "refractive_index": 2.3, "principal_refractive_indices": [2.272, 2.303, 2.317], "birefringence": 0.044, "reflectance_below_the_gap": 0.155, "electronic_polarisability_Å3_per_formula_unit": 36.3, "electronic_permittivity_tensor": [[5.3, 0, 0], [0, 5.16, 0], [0, 0, 5.37]], "born_charges_e": [{"site": "La1", "mean": 3.87, "tensor": [[3.86, 0, 0], [0, 3.88, -0.37], [0, -0.21, 3.87]]}, {"site": "La2", "mean": 4.02, "tensor": [[4.24, 0.42, 0.22], [0.26, 3.87, -0.03], [0.09, -0.03, 3.96]]}, {"site": "Al", "mean": 2.54, "tensor": [[2.2, 0, 0], [0, 2.32, -0.17], [0, 0.05, 3.11]]}, {"site": "S1", "mean": -2.38, "tensor": [[-2.01, 0, 0], [0, -2.06, 0.03], [0, 0.04, -3.06]]}, {"site": "S2", "mean": -2.32, "tensor": [[-2.33, 0, 0], [0, -2.54, 0.27], [0, 0.36, -2.1]]}, {"site": "S3", "mean": -2.28, "tensor": [[-2.27, 0.31, 0.07], [0.4, -2.51, -0.25], [0.22, -0.25, -2.07]]}, {"site": "S4", "mean": -2.6, "tensor": [[-2.83, -0.08, -0.37], [-0.01, -2.16, -0.14], [-0.24, -0.11, -2.8]]}]}, "ground_state": {"method": "r²SCAN+rVV10", "program": "dft", "energy_above_hull_meV_per_atom": 18, "magnetic_order": "none"}, "notes_on_the_results": {"notes": ["Those differ slightly, which adds to the error of any difference between the runs, and can by itself fail a check.", "The field's k-mesh was a little too coarse. So HSE06's response is corrected by two thirds of the change that r²SCAN shows from that mesh to a converged one, since HSE06's electronic permittivity changed by about that share in our tests. Uncorrected, the mean electronic permittivity is 5.17."]}, "run_times": {"this_property": ["HSE06 single point (20 atoms, 8 k-points): 30 s on 16 vCPUs (AMD EPYC).", "HSE06 DFPT permittivity and Born charges with their ground state (20 atoms, 8 k-points): 11 min on 32 vCPUs (AMD EPYC).", "r²SCAN DFPT permittivity and Born charges with their ground state (20 atoms, 8 k-points): 70 s on 16 vCPUs (AMD EPYC).", "r²SCAN DFPT permittivity and Born charges with their ground state (20 atoms, 32 k-points, further k-points of its own for the field's response): 90 s on 4 vCPUs (Intel Xeon 6975P-C).", "Together these used 6.5 vCPU-hours."]}}